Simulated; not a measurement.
{"material": "amorphous C₆₈H₃₂ at 1.969 g/cm³", "family": "covalent amorphous films", "design": {"base": "C", "second": "H", "second_percent": 32, "third": null, "third_percent": 0, "fourth": null, "fourth_percent": 0, "packing": 72}, "nominal_atomic_percent": {"C": 68.0, "H": 32.0}, "method": "One cell of this glass, which learned potentials quenched from the melt and DFT then relaxed. One cell's values scatter about the glass's. Springs hindered gas molecules from forming while it was hot, and where there is Si they also hinder any O from bonding to C or H. The density is an input. So fast a quench leaves far more dangling bonds than a real film has, and the composition may really crystallise or unmix. VASP then calculated the cells in r²SCAN+rVV10 at one k-point, without spin. A cell counts as relaxed if no force is over 0.15 eV/Å. A learned potential proposes how the ions follow a strain or a field, and directions in which it slides are pinned. That can leave one cell's modulus a fifth too high. The moduli are Voigt's averages, an upper bound. Neighbours are counted within 0.4 Å of the sum of their covalent radii but not across four-membered rings, and their means are over the atoms other than hydrogen. The mean bond length averages each kind of bond's median, and leaves out bonds to hydrogen. The formation energy is from the elements' crystals and molecules, whose runs had their own cutoff and k-meshes, with no correction. The electrons' responses are plain r²SCAN's. The spectrum is of independent electrons on a finer mesh, with the empty bands raised by HSE06's shift. The index is at 633 nm, from ε∞ in a finite field, with that spectrum's dispersion. A defect's absorption can pull a cell's index below √ε∞.", "check_against_measurements": {"summary": "Against measurements on deposited films, at their measured densities, this method's mean error, and its root-mean-square error in a change, were: Young's modulus 15% high and 31% (9 cases, and 4 with no value); index 31% high and 76% (10 cases, and 7 with no value); dielectric constant κ 4% low and 23% (13 cases, and 1 with no value). Over amorphous materials of all sorts, they were 1% high and 2% for 50 bond lengths, and 1% high and 13% for 53 coordination numbers. The index did no better than predicting no change. No formation energy or thermal conductivity was compared.", "properties": {"Young's modulus": {"bar": "missed, with an error in a change of 31%, against a bar of 22% and 143% for predicting no change", "least_change_taken_as_resolved": "37%"}, "dielectric constant κ": {"bar": "missed, with an error in a change of 23%, against a bar of 15% and 40% for predicting no change", "least_change_taken_as_resolved": "27%"}, "mean bond length": {"bar": "missed, with an error in a change of 2.7% among films, against a bar of 2% and 22% for predicting no change", "least_change_taken_as_resolved": "4%"}, "mean coordination number": {"bar": "missed, with an error in a change of 13% (15% among films), against a bar of 10% and 69% for predicting no change", "least_change_taken_as_resolved": "17%"}}, "failed": {"refractive index": "an error in a change of 76%, against a bar of 3.5% and 18% for predicting no change"}}, "atoms_in_the_cell": {"C": 89, "H": 42}, "density_g_per_cm3": 1.969, "youngs_modulus_gpa": 138.445, "mean_coordination": 3.236, "mean_bond_length_angstrom": 1.423, "formation_energy_ev_per_atom": 0.186, "pressure_gpa": 8.765, "bulk_modulus_gpa": 129.106, "shear_modulus_gpa": 52.391, "failures": [], "structure_from_the_learned_potential": {"cubic_cell_side_angstrom": 9.786, "positions_angstrom": {"C": [[5.619, 1.046, 8.229], [7.918, 0.82, 3.439], [1.18, 3.095, 6.057], [6.782, 0.739, 2.628], [3.942, 3.541, 4.721], [9.283, 0.852, 3.024], [6.562, 3.766, 9.388], [7.865, 5.934, 2.994], [9.784, 9.529, 2.285], [8.391, 6.182, 1.729], [2.731, 4.41, 4.514], [7.282, 2.482, 5.028], [8.02, 5.394, 0.643], [8.854, 9.249, 7.151], [1.389, 2.166, 2.325], [6.171, 4.563, 1.924], [8.605, 8.029, 3.743], [6.856, 4.595, 0.703], [1.538, 4.275, 5.376], [8.556, 6.692, 6.493], [6.052, 4.858, 4.226], [7.428, 6.635, 5.39], [0.657, 3.166, 9.742], [9.198, 4.376, 7.087], [1.005, 9.605, 1.379], [9.168, 8.273, 2.513], [3.4, 7.618, 6.76], [9.463, 5.51, 6.366], [1.88, 6.86, 3.882], [3.142, 1.566, 6.703], [8.027, 6.828, 4.048], [2.514, 8.045, 0.033], [7.019, 0.971, 8.051], [3.042, 3.255, 9.522], [6.72, 8.376, 7.957], [9.086, 1.954, 7.252], [8.479, 4.471, 8.285], [9.307, 8.006, 6.566], [1.755, 3.599, 2.04], [1.902, 3.812, 0.495], [3.912, 5.318, 8.482], [6.515, 5.393, 5.526], [3.627, 0.263, 6.967], [3.094, 7.377, 3.524], [7.571, 9.451, 7.766], [1.043, 0.608, 6.261], [5.384, 8.526, 7.715], [4.95, 1.872, 9.3], [5.661, 7.576, 0.971], [1.121, 8.592, 0.258], [9.749, 6.504, 9.138], [4.217, 0.838, 1.559], [6.653, 1.067, 1.265], [5.276, 3.308, 9.182], [4.873, 6.145, 8.041], [0.31, 1.985, 3.139], [7.639, 3.386, 8.564], [3.758, 5.251, 2.473], [3.977, 6.619, 2.682], [1.602, 9.119, 6.055], [1.872, 1.789, 6.23], [4.549, 7.407, 7.457], [9.747, 3.114, 6.778], [6.802, 5.045, 3.052], [0.126, 7.46, 0.331], [9.183, 7.309, 1.521], [4.819, 4.148, 2.359], [6.019, 0.409, 4.842], [3.064, 1.146, 0.832], [4.115, 4.056, 9.067], [0.756, 7.973, 5.904], [7.42, 1.0, 4.832], [0.763, 5.505, 5.524], [2.468, 4.668, 2.967], [1.62, 1.165, 1.21], [9.561, 0.669, 6.852], [0.771, 1.677, 9.779], [8.729, 5.509, 9.226], [4.843, 0.036, 7.632], [5.225, 7.39, 2.403], [2.932, 8.918, 6.471], [1.461, 5.794, 2.955], [7.882, 2.117, 7.978], [4.345, 0.588, 2.933], [3.477, 1.949, 9.565], [5.386, 1.199, 0.797], [4.965, 4.128, 3.869], [5.611, 0.584, 3.438], [1.153, 6.838, 5.096]], "H": [[6.007, 9.135, 5.117], [0.75, 4.012, 2.137], [6.814, 7.517, 5.593], [2.495, 7.365, 8.981], [8.074, 0.553, 5.548], [5.367, 0.92, 5.537], [3.126, 5.391, 4.794], [5.063, 8.371, 2.811], [3.53, 8.21, 4.048], [5.644, 5.655, 6.12], [8.22, 3.026, 5.018], [6.648, 8.032, 0.935], [8.694, 8.78, 4.499], [9.576, 3.489, 0.525], [6.753, 2.709, 5.951], [2.875, 5.588, 8.333], [9.566, 1.24, 0.067], [3.471, 0.469, 3.562], [3.784, 2.389, 6.966], [0.88, 9.15, 9.127], [5.691, 6.641, 0.433], [2.886, 7.522, 0.906], [8.021, 6.502, 7.404], [6.696, 2.842, 4.202], [7.105, 7.399, 8.127], [0.555, 3.495, 8.727], [1.875, 4.891, 0.332], [6.034, 6.998, 2.994], [9.739, 2.832, 3.707], [2.783, 6.769, 6.52], [0.594, 6.535, 8.262], [3.771, 2.498, 4.468], [4.394, 3.248, 1.926], [1.417, 6.186, 1.943], [0.479, 5.421, 3.213], [4.274, 3.624, 5.752], [5.9, 5.893, 8.265], [7.514, 1.331, 0.674], [7.036, 4.629, 6.102], [3.206, 8.839, 9.561], [4.984, 8.237, 0.447], [1.229, 1.279, 8.876]]}}, "structure_relaxed_by_dft": {"cubic_cell_side_angstrom": 9.786, "positions_angstrom": {"C": [[5.618, 1.042, 8.215], [7.908, 0.844, 3.42], [1.183, 3.101, 6.052], [6.769, 0.685, 2.616], [3.936, 3.568, 4.74], [9.264, 0.868, 3.015], [6.582, 3.737, 9.422], [7.898, 5.914, 3.013], [9.747, 9.545, 2.243], [8.417, 6.163, 1.74], [2.726, 4.43, 4.499], [7.275, 2.537, 5.016], [8.053, 5.361, 0.661], [8.874, 9.246, 7.165], [1.383, 2.153, 2.346], [6.196, 4.541, 1.956], [8.575, 8.044, 3.737], [6.886, 4.562, 0.731], [1.533, 4.291, 5.368], [8.554, 6.707, 6.497], [6.055, 4.881, 4.252], [7.431, 6.655, 5.398], [0.639, 3.168, 9.748], [9.202, 4.381, 7.087], [0.981, 9.605, 1.36], [9.131, 8.287, 2.497], [3.425, 7.604, 6.731], [9.462, 5.519, 6.37], [1.898, 6.867, 3.873], [3.154, 1.559, 6.686], [8.034, 6.831, 4.053], [2.501, 8.048, 9.779], [7.018, 0.962, 8.025], [3.043, 3.234, 9.542], [6.742, 8.363, 8.024], [9.089, 1.953, 7.254], [8.453, 4.477, 8.276], [9.318, 8.016, 6.562], [1.736, 3.596, 2.045], [1.888, 3.808, 0.503], [3.928, 5.325, 8.531], [6.531, 5.409, 5.55], [3.624, 0.25, 6.966], [3.097, 7.396, 3.495], [7.587, 9.438, 7.776], [1.049, 0.614, 6.25], [5.404, 8.518, 7.72], [4.945, 1.839, 9.302], [5.697, 7.552, 0.978], [1.106, 8.593, 0.236], [9.731, 6.512, 9.121], [4.184, 0.819, 1.566], [6.627, 0.983, 1.247], [5.281, 3.286, 9.234], [4.886, 6.14, 8.059], [0.336, 1.958, 3.208], [7.622, 3.383, 8.546], [3.762, 5.256, 2.442], [3.973, 6.625, 2.646], [1.612, 9.121, 6.036], [1.879, 1.792, 6.208], [4.567, 7.399, 7.447], [9.757, 3.121, 6.78], [6.828, 5.03, 3.077], [0.105, 7.464, 0.314], [9.163, 7.313, 1.511], [4.836, 4.145, 2.395], [6.029, 0.449, 4.843], [3.042, 1.133, 0.83], [4.136, 4.046, 9.107], [0.745, 7.984, 5.872], [7.431, 1.066, 4.819], [0.747, 5.511, 5.503], [2.467, 4.674, 2.958], [1.602, 1.161, 1.203], [9.571, 0.671, 6.855], [0.76, 1.681, 9.768], [8.72, 5.503, 9.221], [4.853, 0.023, 7.626], [5.244, 7.375, 2.409], [2.938, 8.91, 6.459], [1.468, 5.802, 2.934], [7.875, 2.108, 7.955], [4.325, 0.582, 2.946], [3.452, 1.922, 9.531], [5.355, 1.153, 0.796], [4.97, 4.156, 3.901], [5.599, 0.574, 3.437], [1.143, 6.849, 5.071]], "H": [[6.052, 9.18, 5.148], [0.729, 4.009, 2.13], [6.812, 7.54, 5.593], [2.462, 7.359, 8.942], [8.089, 0.608, 5.529], [5.368, 0.975, 5.524], [3.104, 5.423, 4.768], [5.081, 8.362, 2.807], [3.559, 8.216, 4.03], [5.669, 5.653, 6.166], [8.213, 3.088, 5.006], [6.678, 8.026, 0.944], [8.588, 8.811, 4.485], [9.562, 3.482, 0.549], [6.735, 2.758, 5.937], [2.885, 5.595, 8.389], [9.555, 1.228, 0.017], [3.453, 0.475, 3.586], [3.811, 2.38, 6.93], [0.842, 9.155, 9.109], [5.743, 6.608, 0.447], [2.884, 7.524, 0.866], [8.013, 6.548, 7.406], [6.693, 2.869, 4.176], [7.123, 7.402, 8.298], [0.525, 3.495, 8.734], [1.868, 4.89, 0.339], [6.03, 6.972, 3.024], [0.017, 2.787, 3.83], [2.821, 6.747, 6.466], [0.579, 6.545, 8.244], [3.782, 2.515, 4.494], [4.414, 3.232, 1.976], [1.431, 6.198, 1.918], [0.48, 5.442, 3.2], [4.239, 3.661, 5.785], [5.923, 5.889, 8.259], [7.492, 1.221, 0.638], [7.081, 4.644, 6.099], [3.191, 8.845, 9.506], [5.008, 8.202, 0.444], [1.252, 1.312, 8.868]]}}, "run_times": ["melt and quenches on learned NEPs in LAMMPS, and an anneal on PET-MAD-S 1.6, 6 runs (131 to 132 atoms): 6,972 to 8,831 s each on 4 vCPUs (AMD EPYC).", "r²SCAN+rVV10 relaxation in VASP, 5 runs (131 to 132 atoms): 279 to 1,771 s each on 16 vCPUs (AMD EPYC, Intel Xeon).", "a step, with no result, 3 runs: 52 to 192 s each on 16 vCPUs (AMD EPYC).", "r²SCAN+rVV10 elastic constants in VASP, 5 runs (131 to 132 atoms): 604 to 3,308 s each on 16 vCPUs (AMD EPYC, Intel Xeon).", "HSE06 levels in VASP, 3 runs (131 atoms): 63 to 407 s each on 16 vCPUs (AMD EPYC, Intel Xeon).", "r²SCAN optical spectrum in VASP, 3 runs (131 atoms): 272 to 1,010 s each on 16 vCPUs (AMD EPYC, Intel Xeon)."]}